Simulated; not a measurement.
{"formula": "HfTi2TaN4", "space_group": "P2/m", "property": "electric field gradients and quadrupole couplings", "method": {"name": "r²SCAN", "program": "dft", "known_error": "In our tests on 74 crystals, 83 quadrupole couplings of various elements lay typically 10% from the measured ones, and within 25% four times in five, though small ones can be far off."}, "notes": ["The gradients are for atoms at rest. Vzz is the tensor's principal value of largest size. A coupling is the size of eQVzz/h, for the isotope's tabulated quadrupole moment Q (Stone, IAEA, INDC(NDS)-0833, 2021). A site's number counts its element's sites in the structure's order.", "Spin–orbit coupling is left out, which can move the gradients at and beside Hf and Ta. In our tests it moved some heavy elements' by next to nothing, and Bi's in Bi₂Se₃ by over half."], "caution": "Some of these results are doubtful; see the notes after them.", "structure": {"cell": {"a": 5.327, "b": 3.083, "c": 5.34, "beta": 109.56}, "sites": [["Hf", "1a", 0, 0, 0], ["Ti", "1e", 0.5, 0.5, 0], ["Ti", "1g", 0.5, 0, 0.5], ["Ta", "1f", 0, 0.5, 0.5], ["N", "2m", 0.2578, 0, 0.7498], ["N", "2n", 0.2588, 0.5, 0.2554]], "relaxed_in": "r²SCAN", "starting_structure": "a calculated one from the Alexandria database"}, "values": {"sites": {"Hf": {"Vzz_1e21_V_per_m2": 1.83, "asymmetry": 0.84, "isotope": "177Hf", "quadrupole_coupling_size_MHz": 149, "highest_NQR_line_MHz": 29.6}, "Ti1": {"Vzz_1e21_V_per_m2": 0.34, "asymmetry": 0.33, "isotope": "49Ti", "quadrupole_coupling_size_MHz": 2.02, "highest_NQR_line_MHz": 0.428}, "Ti2": {"Vzz_1e21_V_per_m2": 0.51, "asymmetry": 0.46, "isotope": "49Ti", "quadrupole_coupling_size_MHz": 3.04, "highest_NQR_line_MHz": 0.638}, "Ta": {"Vzz_1e21_V_per_m2": 1.65, "asymmetry": 0.83, "isotope": "181Ta", "quadrupole_coupling_size_MHz": 126, "highest_NQR_line_MHz": 25.0}, "N1": {"Vzz_1e21_V_per_m2": -0.59, "asymmetry": 0.04, "Vzz_axis": "along its bonds to Hf and Ti", "isotope": "14N", "quadrupole_coupling_size_MHz": 0.293, "highest_NQR_line_MHz": 0.222}, "N2": {"Vzz_1e21_V_per_m2": 0.64, "asymmetry": 0.08, "Vzz_axis": "along its bonds to Ta and Ti", "isotope": "14N", "quadrupole_coupling_size_MHz": 0.316, "highest_NQR_line_MHz": 0.243}}}, "ground_state": {"method": "r²SCAN", "program": "dft", "energy_above_hull_meV_per_atom": 101, "magnetic_order": "none"}, "notes_on_the_results": {"notes": ["By Löwdin's projections, N1's p orbital along the axis of Vzz holds 1.44 electrons, and the two across it 1.42 each on average; N2's p orbital along the axis of Vzz holds 1.42 electrons, and the two across it 1.44 each on average. These counts move charge from anions to cations, so they compare only between sites with like neighbours, and to about 0.03 electron. In our tests an imbalance of under 0.2 electron followed the gradient poorly.", "At Hf, Ti1, Ti2 and Ta, a coarser mesh of k-points may change the gradient by up to a quarter, or by 0.04 × 10²¹ V/m² where it is small.", "Where the asymmetry is near 1, Vzz's sign and axis say little."]}, "run_times": {"this_property": ["r²SCAN single point with electric field gradients, 2 runs (8 atoms): 11 s (2,448 k-points) and 24 s (4,620 k-points) on 16 vCPUs (AMD EPYC).", "r²SCAN single point (8 atoms, 1,008 k-points): 27 s on 16 vCPUs (Intel Xeon).", "Together these used 17 vCPU-minutes."]}}